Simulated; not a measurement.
{"material": "amorphous SiO₂/largely crystalline HfO₂ with an oxide layer of 75% Ti and 25% Pr", "family": "dipole layers between amorphous silica and largely crystalline hafnia", "design": {"dopant": "Ti", "codopant": "Pr", "share": 25}, "added_cations_1e14_per_cm2": {"Pr": 1.81, "Ti": 5.44}, "method": "Learned potentials made this structure. NEP89 quenched the two films, and PET-MAD relaxed them, and then, with every mass set to 25 u, melted the middle of the stack at 5000 K, held it at 3200 K for 4.5 ps, cooled it to 1400 K in 9 ps and then to 100 K, and relaxed it. r²SCAN in our DFT code at 500 eV (PAW, Γ point, dipole correction) then relaxed it for up to 12 steps, towards 0.12 eV/Å. Atoms tagged 0 stayed where the potentials put them, and those tagged 2 moved as one body. The undoped stacks' and crystalline oxides' values were calculated beforehand in our DFT code, with the same PAW files. A threshold shift is the vacuum step of a blank, which is the same stack with a layer of HfO₂, less this stack's. The learned potential is poor for open 4f shells, so it melted La in place of Pr, and only the DFT relaxation tells the two apart. There Pr is trivalent, with its 4f electrons held in the core, so their levels are left out of the gap.", "check_against_measurements": "This method missed its check: for six elements, differences between mean shifts were 0.32 V off, where 0.25 was allowed and predicting no change gives 0.44. That supports a large change's direction, and not its size. The other quantities are unchecked. No measured shift was compared for Pr. Measured with Ti alone, in other stacks: about +0.25 V for 1 nm of its oxide (Maeng et al., Applied Physics Letters 96, 082905, 2010).", "limits": "There is no silicon channel, gate metal or fixed charge, and the layer was put at the interface by hand. The potentials have no explicit long-range electrostatics. PET-MAD's energies favour large dipoles more than r²SCAN's do, so it probably exaggerates differences between layers. The slab's free faces can set its gap. The melt's height is fixed by an assumed volume for each oxide, which the added thickness mostly repeats.", "note": "This is one small glass. Its step scatters from glass to glass by 0.6 to 1.2 V, depending on the layer, so only the mean of many is a prediction. A state's shares are as our DFT code divides it among the atoms, and another division would give other shares.", "caution": "Some of these results are doubtful; see the notes after them.", "zero_of_the_shifts": "The blank only adds HfO₂ to HfO₂, which should shift nothing, yet its vacuum step lies 0.26 ± 0.05 V from that of the stack with no layer, for an unknown cause. So the zero of these shifts is unsure by about that much, and those from the blank were mostly more negative than the measured ones. This layer's mean shift is negative from the blank and positive from the stack with no layer, so the calculation doesn't show which way it moves a threshold.", "threshold_shift_of_all_cells_V": {"mean": -0.144, "standard_error": 0.068, "cells": 127, "mean_from_the_stack_with_no_layer": 0.122}, "r2SCAN": {"vacuum_step_hafnia_less_silica_eV": -1.542, "slab_gap_eV": 3.546, "highest_filled_state_shares": {"Si": 0.0, "O": 0.94, "Hf": 0.02, "Ti": 0.03, "Pr": 0.01}, "lowest_empty_state_shares": {"Si": 0.02, "O": 0.21, "Hf": 0.0, "Ti": 0.77, "Pr": 0.01}, "threshold_shift_V": 0.015, "largest_force_left_eV_per_angstrom": 0.093, "dopants": {"Pr": {"effective_coordination_number": 5.15, "oxygen_bond_angstrom": 2.411, "share_of_its_oxygens_on_Si": 0.4, "share_of_its_oxygens_on_Hf": 0.7}, "Ti": {"effective_coordination_number": 4.38, "oxygen_bond_angstrom": 1.87, "share_of_its_oxygens_on_Si": 0.45, "share_of_its_oxygens_on_Hf": 0.32}}, "Si_O_Si_bridges": 41, "oxygens_on_one_Si": 14, "O_O_bonds": 0}, "structure_from_the_learned_potentials": {"cell_angstrom": [10.5, 10.5, 29.0], "elements": "Si Si O O Si O Si O Si Si O O O O O O Si O O Si O O Si O O O O O Si O O O O Si O O Si Si O O Si O Si Si O O Si Si O O O O O O Si O O O O O O O Si O O Si O Si Si O O Si O O O Hf Hf O Hf Hf O Hf Hf O O O O O O Hf O O O O O O O O O Hf Hf O O O Hf Hf O O O Hf O O O O Hf O Hf O O Hf Hf O Hf Hf Hf Hf O O O O O Hf O Hf O O O O O Hf O O O Hf O O O Ti O O O O Ti O O Ti Ti O O Ti O Ti Pr O O O Pr", "tags": "10101111000111100010000110110000000110011110001110101001110001100001000111221222111212212211122122212112111212222121112212112121112222112121112211111111111111111111111", "positions_angstrom": [[1.844, 7.507, 15.515], [3.743, 7.962, 6.12], [6.747, 5.175, 16.25], [6.683, 7.696, 8.015], [0.654, 2.659, 15.217], [1.288, 7.917, 9.418], [5.377, 8.029, 11.27], [2.718, 5.63, 9.188], [7.82, 4.75, 7.173], [2.595, 2.684, 7.449], [5.491, 1.182, 6.286], [3.951, 2.708, 12.46], [8.353, 2.57, 13.322], [5.998, 8.173, 12.755], [5.526, 9.44, 10.374], [7.615, 5.301, 8.691], [2.109, 6.927, 8.429], [10.08, 1.79, 8.286], [7.896, 7.91, 15.134], [6.416, 6.373, 8.899], [4.412, 10.348, 8.248], [3.906, 3.559, 7.768], [4.159, 0.345, 6.712], [1.725, 2.352, 16.398], [6.176, 6.866, 10.417], [9.396, 4.462, 7.009], [6.517, 3.084, 11.499], [4.626, 1.333, 10.58], [6.806, 7.455, 6.403], [1.114, 6.364, 7.297], [6.284, 1.548, 8.783], [2.072, 2.208, 8.885], [2.573, 7.153, 5.268], [4.028, 4.717, 8.889], [5.128, 5.672, 8.236], [8.969, 4.305, 11.484], [10.151, 8.026, 9.533], [6.64, 1.864, 7.217], [7.368, 5.939, 6.147], [0.317, 3.898, 9.86], [3.188, 3.33, 13.714], [0.246, 7.38, 15.293], [9.766, 0.36, 11.114], [9.496, 8.738, 6.475], [3.752, 9.564, 5.82], [1.523, 3.654, 6.776], [4.947, 2.789, 11.19], [0.575, 2.333, 9.456], [4.454, 4.048, 10.289], [0.493, 5.216, 5.08], [8.588, 1.541, 10.908], [6.892, 3.44, 6.94], [0.085, 1.088, 18.109], [9.544, 8.254, 8.036], [1.056, 6.641, 5.705], [9.752, 6.543, 10.162], [9.705, 9.384, 10.359], [0.559, 1.218, 10.632], [3.296, 7.754, 7.684], [2.926, 1.389, 6.559], [8.011, 1.134, 6.82], [9.845, 0.052, 12.69], [10.273, 5.109, 10.85], [10.473, 7.84, 5.523], [5.292, 7.533, 5.787], [9.605, 1.288, 6.792], [10.063, 10.273, 6.41], [5.299, 0.346, 9.51], [0.107, 3.94, 6.072], [7.954, 8.522, 5.933], [10.096, 2.412, 5.683], [8.12, 2.907, 11.747], [7.703, 2.476, 16.51], [8.102, 0.498, 18.215], [1.933, 4.081, 22.103], [8.652, 0.58, 23.485], [7.004, 2.343, 18.495], [4.651, 7.585, 21.91], [3.406, 0.582, 23.495], [6.067, 2.331, 22.384], [5.747, 7.589, 18.252], [1.814, 9.136, 18.403], [1.675, 2.42, 18.453], [9.903, 4.084, 21.899], [3.056, 4.145, 18.092], [9.902, 0.582, 21.903], [4.702, 2.335, 23.861], [0.514, 9.417, 20.073], [4.652, 0.585, 21.907], [0.819, 5.832, 22.385], [0.5, 4.134, 18.348], [8.99, 5.898, 16.945], [8.19, 4.062, 18.277], [9.9, 7.583, 21.9], [1.932, 7.584, 22.105], [2.776, 0.518, 18.136], [9.95, 2.334, 23.859], [7.51, 9.333, 23.909], [7.509, 5.828, 23.914], [6.919, 9.348, 18.671], [6.066, 9.332, 22.387], [3.209, 2.34, 19.889], [3.24, 9.327, 19.961], [2.259, 2.332, 23.92], [9.64, 7.642, 19.781], [9.586, 0.637, 19.826], [5.805, 5.806, 20.155], [2.26, 9.332, 23.919], [9.975, 9.36, 16.914], [3.404, 7.582, 23.496], [7.181, 0.582, 22.093], [4.652, 4.089, 21.909], [1.932, 0.582, 22.106], [2.247, 8.948, 16.255], [0.819, 2.331, 22.388], [0.511, 2.33, 20.268], [7.168, 5.973, 18.282], [5.74, 9.341, 20.264], [9.951, 9.328, 23.859], [8.655, 7.578, 23.486], [9.634, 4.139, 19.819], [7.508, 2.329, 23.908], [4.257, 0.586, 19.782], [4.402, 7.504, 19.815], [0.818, 9.331, 22.388], [1.798, 5.814, 18.525], [7.182, 4.082, 22.094], [1.62, 2.89, 13.891], [2.997, 7.527, 18.367], [8.438, 9.357, 20.084], [7.178, 7.58, 22.101], [3.404, 4.082, 23.496], [9.95, 5.829, 23.856], [8.655, 4.079, 23.484], [0.483, 7.456, 18.271], [4.034, 2.854, 15.033], [4.701, 5.832, 23.871], [5.747, 2.286, 20.216], [2.258, 5.832, 23.916], [4.398, 4.066, 19.792], [3.234, 5.762, 20.04], [0.526, 5.844, 20.265], [4.703, 9.334, 23.865], [6.064, 5.829, 22.392], [5.638, 3.973, 18.203], [3.336, 4.969, 13.569], [5.31, 9.596, 15.233], [8.621, 0.824, 13.817], [7.169, 0.008, 13.139], [10.048, 3.816, 15.472], [1.044, 5.627, 11.803], [2.436, 7.457, 13.967], [2.628, 6.386, 12.54], [8.048, 10.459, 15.433], [8.453, 2.339, 19.98], [9.249, 7.613, 16.273], [6.699, 9.098, 14.226], [10.241, 1.277, 15.125], [3.85, 7.359, 11.518], [8.384, 4.16, 16.279], [8.209, 7.838, 18.126], [9.335, 0.462, 16.631], [3.784, 0.472, 15.972], [5.531, 0.531, 18.158], [8.509, 5.934, 19.877], [2.357, 6.172, 16.341], [4.41, 4.814, 16.201]]}, "structure_after_r2SCAN": {"cell_angstrom": [10.5, 10.5, 29.0], "elements": "Si Si O O Si O Si O Si Si O O O O O O Si O O Si O O Si O O O O O Si O O O O Si O O Si Si O O Si O Si Si O O Si Si O O O O O O Si O O O O O O O Si O O Si O Si Si O O Si O O O Hf Hf O Hf Hf O Hf Hf O O O O O O Hf O O O O O O O O O Hf Hf O O O Hf Hf O O O Hf O O O O Hf O Hf O O Hf Hf O Hf Hf Hf Hf O O O O O Hf O Hf O O O O O Hf O O O Hf O O O Ti O O O O Ti O O Ti Ti O O Ti O Ti Pr O O O Pr", "tags": "10101111000111100010000110110000000110011110001110101001110001100001000111221222111212212211122122212112111212222121112212112121112222112121112211111111111111111111111", "positions_angstrom": [[1.748, 7.821, 15.29], [3.743, 7.962, 6.12], [6.59, 5.495, 16.067], [6.683, 7.696, 8.015], [0.479, 2.991, 15.0], [1.291, 7.922, 9.42], [5.349, 8.053, 11.21], [2.713, 5.627, 9.179], [7.82, 4.75, 7.173], [2.595, 2.684, 7.449], [5.491, 1.182, 6.286], [3.916, 2.765, 12.438], [8.219, 2.699, 13.259], [5.89, 8.201, 12.72], [5.552, 9.46, 10.342], [7.615, 5.301, 8.691], [2.109, 6.927, 8.429], [10.08, 1.79, 8.286], [7.82, 8.177, 15.021], [6.416, 6.373, 8.899], [4.412, 10.348, 8.248], [3.906, 3.559, 7.768], [4.159, 0.345, 6.712], [1.523, 2.776, 16.213], [6.177, 6.875, 10.414], [9.396, 4.462, 7.009], [6.478, 3.129, 11.395], [4.595, 1.341, 10.57], [6.806, 7.455, 6.403], [1.114, 6.364, 7.297], [6.284, 1.548, 8.783], [2.072, 2.208, 8.885], [2.573, 7.153, 5.268], [4.028, 4.717, 8.889], [5.128, 5.672, 8.236], [8.93, 4.356, 11.402], [10.155, 8.063, 9.525], [6.64, 1.864, 7.217], [7.368, 5.939, 6.147], [0.306, 3.926, 9.821], [3.093, 3.484, 13.6], [0.148, 7.733, 15.086], [9.767, 0.399, 11.107], [9.496, 8.738, 6.475], [3.752, 9.564, 5.82], [1.523, 3.654, 6.776], [4.909, 2.805, 11.162], [0.575, 2.357, 9.448], [4.404, 4.067, 10.295], [0.493, 5.216, 5.08], [8.574, 1.578, 10.913], [6.892, 3.44, 6.94], [-0.132, 1.485, 17.912], [9.544, 8.254, 8.036], [1.056, 6.641, 5.705], [9.719, 6.587, 10.13], [9.724, 9.434, 10.333], [0.554, 1.272, 10.648], [3.296, 7.754, 7.684], [2.926, 1.389, 6.559], [8.011, 1.134, 6.82], [9.81, 0.092, 12.682], [10.242, 5.15, 10.785], [10.473, 7.84, 5.523], [5.292, 7.533, 5.787], [9.605, 1.288, 6.792], [10.063, 10.273, 6.41], [5.293, 0.361, 9.504], [0.107, 3.94, 6.072], [7.954, 8.522, 5.933], [10.096, 2.412, 5.683], [8.072, 2.978, 11.671], [7.732, 2.784, 16.356], [7.896, 0.836, 18.036], [1.723, 4.439, 21.874], [8.443, 0.938, 23.256], [6.829, 2.692, 18.276], [4.442, 7.944, 21.681], [3.196, 0.94, 23.266], [5.857, 2.69, 22.156], [5.547, 7.944, 18.032], [1.59, 9.5, 18.161], [1.478, 2.787, 18.243], [9.694, 4.442, 21.67], [2.85, 4.507, 17.892], [9.693, 0.941, 21.674], [4.492, 2.693, 23.632], [0.31, 9.764, 19.836], [4.442, 0.944, 21.678], [0.61, 6.19, 22.156], [0.285, 4.493, 18.136], [8.871, 6.224, 16.763], [7.953, 4.438, 18.096], [9.691, 7.941, 21.671], [1.722, 7.942, 21.876], [2.556, 0.867, 17.918], [9.74, 2.693, 23.63], [7.3, 9.691, 23.68], [7.3, 6.186, 23.685], [6.724, 9.691, 18.445], [5.857, 9.69, 22.158], [3.01, 2.686, 19.676], [3.029, 9.688, 19.737], [2.05, 2.69, 23.691], [9.446, 8.0, 19.556], [9.374, 0.99, 19.617], [5.613, 6.124, 19.884], [2.051, 9.691, 23.69], [9.868, 9.758, 16.752], [3.195, 7.94, 23.268], [6.972, 0.94, 21.864], [4.442, 4.448, 21.68], [1.722, 0.94, 21.878], [2.153, 9.262, 16.015], [0.61, 2.69, 22.16], [0.31, 2.693, 20.053], [6.998, 6.351, 18.051], [5.536, 9.71, 20.029], [9.742, 9.686, 23.63], [8.446, 7.937, 23.257], [9.425, 4.499, 19.598], [7.299, 2.688, 23.679], [4.052, 0.932, 19.556], [4.193, 7.858, 19.588], [0.609, 9.689, 22.159], [1.611, 6.16, 18.312], [6.972, 4.44, 21.866], [1.503, 3.115, 13.693], [2.763, 7.892, 18.182], [8.227, 9.698, 19.879], [6.969, 7.938, 21.872], [3.195, 4.44, 23.267], [9.741, 6.188, 23.627], [8.445, 4.438, 23.255], [0.258, 7.791, 17.999], [3.892, 3.044, 14.962], [4.492, 6.191, 23.642], [5.558, 2.62, 19.994], [2.049, 6.191, 23.687], [4.21, 4.4, 19.553], [3.046, 6.107, 19.826], [0.332, 6.225, 20.037], [4.494, 9.693, 23.636], [5.855, 6.188, 22.163], [5.391, 4.186, 17.92], [3.293, 5.119, 13.466], [5.196, 9.738, 15.131], [8.48, 0.931, 13.651], [7.039, 0.108, 12.948], [9.896, 4.185, 15.172], [1.008, 5.683, 11.734], [2.35, 7.67, 13.752], [2.563, 6.511, 12.399], [7.88, 10.737, 15.286], [8.254, 2.699, 19.771], [9.201, 7.963, 16.145], [6.564, 9.254, 14.109], [10.093, 1.597, 14.967], [3.803, 7.413, 11.366], [8.265, 4.53, 16.083], [8.031, 8.193, 17.908], [9.158, 0.862, 16.458], [3.719, 0.741, 15.856], [5.306, 0.862, 17.886], [8.318, 6.304, 19.658], [2.246, 6.508, 16.145], [4.231, 5.102, 15.988]]}, "notes_on_the_results": {"known_limit": "Where our DFT code holds a lanthanide's 4f shell in the core, it uses pslibrary's PAW files with an added f projector. That projector was set by agreement with VASP, so a repeat in VASP isn't wholly independent. "}, "run_times": ["melt and quench of 2 cells with the learned potential PET-MAD, 64 runs (167 atoms): 2,218 to 6,392 s each on 4 vCPUs (AMD EPYC, Intel Xeon).", "r²SCAN relaxation in our DFT code, 128 runs (167 atoms): 130 to 1,013 s each on 16 vCPUs (AMD EPYC, Intel Xeon).", "HSE06 single point in our DFT code, 4 runs (167 atoms): 500 to 757 s each on 16 vCPUs (AMD EPYC)."]}